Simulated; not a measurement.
{"formula": "LiHo3Ge2O8F2", "space_group": "C2/c", "property": "point defect", "of": {"defect": "Mg on Li's site"}, "method": {"name": "HSE06 supercell at one k-point, with the atoms held where r²SCAN left them after a search in PBEsol, and corrected for its size", "program": "VASP 6.6.1, with our DFT code for the band gap and the permittivities, and pydefect 0.10.1 for the correction"}, "notes": ["Charges from +1 to −1 were calculated, in a supercell of 96 atoms whose images lie 11.6 Å apart. There, at one mean-value k-point, away from Γ, VASP relaxed ten defect structures with PBEsol, and then, with r²SCAN, the best at each charge that the defect held. A relaxation stops, often at its first step in the second functional, once it is predicted to gain under 4 meV more in the first or 8 meV in the second, and that gain is counted. One that runs out of steps may have up to 50 meV left. The size correction (after Kumagai and Oba) uses a static permittivity of 11.4 to 16.5 by axis.", "This Mg has its usual valence at a charge of +1, so at −1 the last electrons may be trapped on the host's atoms beside it, or lie in its own 3s shell. Only the nearest neighbours are listed, so longer bonds may be left out.", "The remaining notes are on the crystal's structure and ground state.", "Ho is calculated as trivalent, with its 4f electrons held in the core, so their moment and levels are left out. Its PAW file is pslibrary's, regenerated with an added f projector that was set by agreement with VASP.", "The gap in r²SCAN is usually too narrow, but the 4f levels that are left out, above all Pr's and Tb's, can really lie inside a wide gap, and make the real one narrower still."], "caution": "Some of these results are doubtful; see the notes after them.", "values": {"host_band_gap_eV": 6.18, "stable_charges": [1, -1], "transition_levels": [{"charges": "+1/-1", "above_valence_band_eV": 5.03, "below_conduction_band_eV": 1.15}]}, "structure": {"cell": {"a": 17.533, "b": 5.04, "c": 11.574, "beta": 130.71}, "sites": [["Li", "4c", 0.25, 0.25, 0], ["Ho", "4e", 0, 0.7104, 0.25], ["Ho", "8f", 0.1212, 0.2939, 0.1496], ["Ge", "8f", 0.1455, 0.2645, 0.4901], ["O", "8f", 0.0329, 0.4229, 0.4283], ["O", "8f", 0.1321, 0.0796, 0.9756], ["O", "8f", 0.1556, 0.4313, 0.3665], ["O", "8f", 0.2285, 0.4055, 0.6712], ["F", "8f", 0.0701, 0.0929, 0.6676]], "relaxed_in": "r²SCAN", "starting_structure": "a measured one from the Crystallography Open Database"}, "ground_state": {"method": "r²SCAN", "program": "our DFT code", "energy_above_hull_meV_per_atom": 7, "magnetic_order_without_4f_moments": "none"}, "notes_on_the_results": {"notes": ["VASP then ran HSE06 on three of the defect's structures and on the perfect cell, with the atoms held. Those are the states that were stable in r²SCAN or might become so, and the hybrid hasn't tested any other charge. The valence-band top is the perfect cell's highest level, moved by r²SCAN's step from its k-point to the true top, and the gap of 6.2 eV is HSE06's by our DFT code. The 4f electrons of Ho are held in the core, so any band edge, level or trapping that they would bring is left out.", "As the Fermi level rises through the gap, the defect's charge goes from +1 to −1. (+1/−1) lies 5.03 eV above the valence-band top and 1.15 eV below the conduction-band bottom. It takes more than one electron at once (negative U), and there the charge 0 lies 0.47 eV higher.", "Counting from the valence-band top, the study from r²SCAN's energies, in the same gap, has (+1/0) at 4.82 eV; (0/−1) at 5.01 eV. That study's energy at a charge of 0 isn't plain r²SCAN's, whose self-interaction tends to spread a carrier. The trapped electron's energy is taken from its orbital, as calculated in the same structure without that carrier. Not all of that study's levels are settled.", "At a charge of +1, it has 5 O at 2.05 to 2.17 Å and 1 F at 2.40 Å, where Li had 4 O at 2.09 Å, and lies 0.5 Å off the site. At a charge of −1, it has 5 O at 1.98 to 2.14 Å, where Li had 4 O at 2.09 Å, and lies 0.5 Å off the site.", "With self-interaction taken out, the study in r²SCAN traps an electron 1.36 eV from the conduction-band bottom, at a charge of 0. Methods can differ by half an eV or more on such a carrier, even on one structure.", "HSE06 often makes so wide a gap too narrow, by a few tenths of an eV or, in the widest, by over 2 eV, so levels may lie further from one edge or both than is given, and one just inside the true gap may be missed."], "on_the_method": {"known_error": "Twenty donors' levels were 0.13 eV from measured ones on average, but the eight deeper than 0.1 eV were 0.3 off and the worst 1.2."}}, "run_times": {"this_property": ["Our DFT code, r²SCAN single point (32 atoms, 24 k-points): 35 s on 4 vCPUs (Intel Xeon).", "Our DFT code, HSE06 single point (32 atoms, 24 k-points): 2.0 min on 16 vCPUs (AMD EPYC).", "Our DFT code, r²SCAN single point with band energies (32 atoms, 72 k-points, bands at 4 k-points): 17 s on 16 vCPUs (Intel Xeon).", "Our DFT code, r²SCAN DFPT Γ-point phonons, permittivity and Born charges with their ground state (32 atoms, 24 k-points, 24-point k-mesh for the field's response in a reduced basis): 26 min on 16 vCPUs (Intel Xeon).", "pydefect, finite-size charge corrections, 22 runs: 2 to 3 s each on 4 vCPUs, summing to 52 s.", "Its runs, timed or not, include those on the perfect crystal, and the semilocal search for the defect's structures."]}}